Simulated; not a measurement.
{"fragment": "Ru(hfac)2(CO)", "formula": "RuC11H2O5F12", "abbreviations": {"hfac": "hexafluoroacetylacetonate, C5HO2F6"}, "face": "Ru(0001)", "about": "Part of a network of reactions for the thermal atomic layer deposition of Ru on itself. The slab was cut from the crystal at rev-vdW-DF2's lattice (a = 2.711, c = 4.276 Å), and is 6.4 Å thick, with its lowest 50% of atoms held. In rev-vdW-DF2's tests of this slab with Cl, CO and an adatom, a finer k-mesh than the energies' moved an energy of adsorption by up to 0.01 eV (0.5%), a wider cell (where the site was the same) by 0.01 eV (0.6%), and more held layers by 0.07 eV (3.3%), where the percentages are of those energies' mean size.", "method": "Plane-wave PAW DFT. rev-vdW-DF2 made the structures and vibrations, from starts that learned potentials proposed, and r²SCAN+rVV10, optB88-vdW and RPBE are single points on those structures. optB88-vdW is close kin to rev-vdW-DF2, so their agreement shows little, and RPBE has no dispersion, so it binds large fragments too weakly. A star marks what is adsorbed. Each fragment is alone in its cell on a clean face, where a film that grows is crowded and rough. Energies are electronic, with no zero-point energy unless they say so. The slab is Ru100, with its lowest 50 atoms held, in a cell of 1.59 nm² by 25 Å, with a dipole correction. Its k-mesh is 2×2 shifted for structures and 3×3 shifted for energies, which are extrapolated from a Gaussian smearing of 0.2 eV. Each energy had a search for lower electronic states. rev-vdW-DF2's also tested for a magnet, and the other methods have spin only where it found one. Free molecules and solids were relaxed in rev-vdW-DF2 too, in cells and meshes of their own, and each method has one cutoff for them and the slab. Atoms count as bonded within 1.22 times the sum of their covalent radii plus 0.1 Å, and hollows of different stacking aren't told apart. Wavenumbers are with the slab held still, so by the reduced mass the stretch of a bond to one of its atoms is too low, by up to about half where that atom is much the lighter.", "search": "The learned potential PET-MAD relaxed 112 starts, which were made by docking it at random sites. It then tried 96 changes to the lowest. Another learned potential relaxed 144 more starts. DFT relaxed 3 of the proposed structures.", "known_errors": ["Against 9 binding energies of H, O and small molecules on Ru, Rh and Ir, derived from measurements, the mean absolute error was 0.33 eV (29% of the mean size) in rev-vdW-DF2, 0.49 (43%) in r²SCAN+rVV10, 0.33 (29%) in optB88-vdW and 0.29 (25%) in RPBE. In rev-vdW-DF2, all of them were too strong. RPBE's error is mostly that of NH₃ and two alkanes, which it binds too weakly or not at all. In rev-vdW-DF2, 7 differences between them of over 0.2 eV (0.61 on average) were 25% off, and 100% had the right sign. So rev-vdW-DF2 missed our pass mark (0.2 eV and 25%, with differences under 50% off and 85% right in sign). Trends between faces are barely tested. No measured case had a halogen, a precursor or a large ligand, or was on Mo or a compound.", "In all 26 whole reactions that were checked against tabulated enthalpies (of metal halides, carbonyls and RuO₄), all four methods put the way from the gaseous precursor to the film too far uphill, by a mean 1.6 to 1.9 eV a molecule (47% to 57% of the mean size). Their spread doesn't show this error, and how it's shared among the steps is unknown.", "A random 75 early fragments were searched again, about three times as hard and from another seed. In rev-vdW-DF2 that found a state over 0.1 eV lower (3% of a mean formation energy) in 6 of them, by at most 0.8 eV. The larger ones among them had had about 50 to 65 starts on PET-MAD, where later ones have 112."], "first_starts_that_became_something_else_on_PET-MAD": {"Ru(hfac)2* + CO*": 4, "Ru(CF3C(O)CC(CF3)O)(hfac)(CO)* + H*": 3, "Ru(CF2C(O)CHC(CF3)O)(hfac)(CO)* + F*": 3, "Ru(hfac)(CO)* + hfac*": 3, "others": 5}, "formation_energy_eV": {"reaction": "Ru(solid) + 11 CH4(g) + 5 H2O(g) + 12 HF(g) → Ru(hfac)2(CO)* + 32 H2(g)", "rev-vdW-DF2": 17.39, "r²SCAN+rVV10": 17.95, "optB88-vdW": 16.59, "RPBE": 25.33, "range": "8.74 eV, 45% of their mean size (1.36 eV without RPBE)", "signs": "agree"}, "in_rev-vdW-DF2": {"bonded": "Ru to 2 Ru; O to 1 Ru (×4); C to 1 Ru (×6)", "bonds_to_the_slab_Å": {"Ru1–Ru(s)": [2.74, 2.76], "O4–Ru(s)": [2.09], "C5–Ru(s)": [2.19], "C6–Ru(s)": [2.26], "C8–Ru(s)": [2.2], "O9–Ru(s)": [2.16], "O18–Ru(s)": [2.16], "C19–Ru(s)": [2.2], "C20–Ru(s)": [2.23], "C22–Ru(s)": [2.19], "O23–Ru(s)": [2.09]}, "own_bonds_Å": {"Ru1–C2": 1.86, "C2–O3": 1.16, "Ru1–O4": 2.08, "O4–C5": 1.42, "C5–C6": 1.47, "C6–C8": 1.44, "Ru1–O9": 2.1, "C8–O9": 1.38, "C8–C10": 1.53, "C10–F11": 1.35, "C10–F12": 1.38, "C10–F13": 1.35, "C5–C14": 1.53, "C14–F15": 1.35, "C14–F16": 1.36, "C14–F17": 1.36, "Ru1–O18": 2.08, "O18–C19": 1.38, "C19–C20": 1.44, "C20–C22": 1.48, "Ru1–O23": 2.08, "C22–O23": 1.41, "C22–C24": 1.53, "C24–F25": 1.36, "C24–F26": 1.36, "C24–F27": 1.35, "C19–C28": 1.52, "C28–F29": 1.35, "C28–F30": 1.38, "C28–F31": 1.35}, "bader_charge_e": -2.02, "bader_charges_e": {"Ru1": 1.11, "C2": 0.93, "O3": -1.08, "O4": -0.98, "C5": 0.38, "C6": -0.11, "C8": 0.45, "O9": -1.0, "C10": 1.72, "F11": -0.64, "F12": -0.63, "F13": -0.61, "C14": 1.73, "F15": -0.64, "F16": -0.64, "F17": -0.61, "O18": -1.0, "C19": 0.45, "C20": -0.11, "C22": 0.38, "O23": -0.98, "C24": 1.73, "F25": -0.61, "F26": -0.64, "F27": -0.64, "C28": 1.72, "F29": -0.61, "F30": -0.63, "F31": -0.64}, "work_function_eV": {"clean": 5.29, "with_it": 5.67}, "d_band_centre_of_the_bonded_atoms_when_clean_eV": -1.46, "largest_move_of_a_slab_atom_Å": 0.14, "wavenumbers_cm-1": "46 56 57 58 59 59 61 68 69 70 73 79 86 89 93 137 138 146 175 178 191 202 223 229 248 255 259 278 278 336 340 360 364 391 399 400 410 429 431 459 471 473 482 484 485 495 501 514 515 516 555 557 573 578 616 623 637 639 680 680 731 732 768 770 775 776 876 877 942 948 955 956 1022 1025 1055 1058 1080 1091 1098 1105 1138 1143 1170 1174 1204 1213 1241 1245 1396 1397 1970 3055 3063", "poses_and_their_eV_above_it_on_the_structures_mesh": [["Ru to 2 Ru; O to 1 Ru (×4); C to 1 Ru (×6)", 0.0], ["Ru to 3 Ru; O to 2 Ru; C to 1 Ru (×5); O to 1 Ru (×2); O to 3 Ru", 0.34], ["Ru to 3 Ru; O to 2 Ru; C to 1 Ru (×5); C to 2 Ru; O to 1 Ru (×2)", 0.41]], "structure_Å": "Ru1 0.00 0.00 2.31; C2 0.01 0.02 4.18; O3 0.02 0.03 5.33; O4 -1.49 1.38 1.88; C5 -1.50 2.79 2.05; C6 -0.18 3.43 2.17; H7 -0.22 4.41 2.65; C8 1.13 2.84 2.15; O9 1.46 1.49 2.09; C10 2.17 3.54 3.02; F11 1.98 4.88 3.09; F12 3.45 3.35 2.54; F13 2.15 3.05 4.27; C14 -2.47 3.16 3.17; F15 -2.58 4.50 3.31; F16 -3.71 2.66 2.96; F17 -2.04 2.66 4.36; O18 -1.44 -1.49 2.08; C19 -1.12 -2.83 2.16; C20 0.19 -3.42 2.17; H21 0.23 -4.41 2.65; C22 1.52 -2.78 2.06; O23 1.50 -1.37 1.91; C24 2.47 -3.15 3.19; F25 2.02 -2.67 4.38; F26 2.59 -4.50 3.32; F27 3.71 -2.64 3.01; C28 -2.16 -3.53 3.02; F29 -2.15 -3.05 4.28; F30 -3.44 -3.32 2.54; F31 -1.99 -4.87 3.09; Ru(s) -0.73 1.20 -0.06; Ru(s) 0.80 -1.15 -0.04; Ru(s) -2.00 3.55 0.05; Ru(s) 0.74 3.57 0.11; Ru(s) 2.04 1.23 0.03; Ru(s) -2.00 -1.19 0.02; Ru(s) -0.69 -3.55 0.12; Ru(s) 2.05 -3.48 0.05"}, "run_times": ["a search for a fragment's poses with the learned potential PET-MAD (131 atoms): 1,879 s on 16 vCPUs (Intel Xeon).", "relaxations with a learned potential, and not DFT (131 atoms): 50 s on one shared H100.", "rev-vdW-DF2 relaxation of a slab, 4 runs (100 to 131 atoms): 82 to 595 s each on 16 vCPUs (AMD EPYC, Intel Xeon).", "rev-vdW-DF2 single point on a slab, with a search for lower electronic states, 3 runs (100 to 131 atoms): 47 to 1,052 s each on 16 vCPUs (AMD EPYC).", "r²SCAN+rVV10 single point on a slab, with a search for lower electronic states, 2 runs (100 to 131 atoms): 266 to 1,510 s each on 16 vCPUs (AMD EPYC, Intel Xeon).", "optB88-vdW single point on a slab, with a search for lower electronic states, 2 runs (100 to 131 atoms): 78 to 140 s each on 16 vCPUs (AMD EPYC).", "RPBE single point on a slab, with a search for lower electronic states, 2 runs (100 to 131 atoms): 54 to 295 s each on 16 vCPUs (AMD EPYC, Intel Xeon).", "rev-vdW-DF2 force constants of an adsorbate by finite differences in the DFT code, 6 runs (131 atoms): 1,246 to 4,056 s each on 16 vCPUs (AMD EPYC, Intel Xeon)."]}